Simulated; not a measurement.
{"formula": "KAsO3", "space_group": "P2_12_12_1", "property": "band gap under pressure", "method": {"name": "r²SCAN, from cells of slightly less and more volume with the shape and atoms relaxed, at 0 K", "program": "dft", "known_error": "In our tests of r²SCAN on nine mostly stiff crystals without moments, the gap's dE/d ln V was on average 1.0 eV from the measured one and its dE/dP 7 meV per GPa, though a soft crystal's error per GPa can be many times that."}, "notes": ["The remaining notes are on the crystal's structure and ground state.", "A real form can lie above another if it is made at high pressure or temperature. DFT can also misrank two forms, as r²SCAN puts rutile above anatase, and hcp Co above bcc.", "The gap in r²SCAN is typically 20 to 30% too narrow, by our tests."], "caution": "Some of these results are doubtful; see the notes after them.", "values": {"gap_slope_with_pressure_meV_per_GPa": 37.7, "gap_slope_with_log_volume_eV": -0.84, "least_direct_gap_slope_with_log_volume_eV": -1.07, "hydrostatic_bulk_modulus_GPa": 22.2}, "structure": {"cell": {"a": 4.601, "b": 5.917, "c": 12.908}, "sites": [["K", "4a", 0.2109, 0.1836, 0.141], ["As", "4a", 0.1623, 0.809, 0.922], ["O", "4a", 0.2117, 0.2794, 0.5459], ["O", "4a", 0.2218, 0.0802, 0.9081], ["O", "4a", 0.2314, 0.6216, 0.832]], "relaxed_in": "r²SCAN", "starting_structure": "a calculated one from the Materials Project"}, "ground_state": {"method": "r²SCAN", "program": "dft", "energy_above_hull_meV_per_atom": 10, "band_gap_eV": 4.18, "magnetic_order": "none"}, "notes_on_the_results": {"notes": ["With 2% less and more volume (steps of 0.02 in ln V), and the shape and atoms relaxed, the pressure changes by +0.47 and −0.42 GPa, which is a bulk modulus of 22.2 GPa. Each 1% of volume changes a by 0.16%, b by 0.36% and c by 0.48%.", "The r²SCAN gap changes by +16 meV when squeezed and by −17 meV when stretched, so dE/d ln V is −0.84 eV and dE/dP is 37.7 meV per GPa.", "The least direct gap changes by +21 meV when squeezed and by −22 meV when stretched, so its dE/d ln V is −1.07 eV and its dE/dP is 48.1 meV per GPa.", "A slope of under 1 eV in the volume is within the method's error, so even its sign is unsure.", "The remaining notes are on the crystal's structure and ground state.", "The crystal lies 10 meV per atom above another structure of this formula, a measured one (COD 4511758) in space group Pbcn."]}, "run_times": {"this_property": ["r²SCAN relaxation in a fixed cell, 6 runs (20 atoms, 120 k-points): from 19 s (2 steps) to 70 s (1 step) on 16 vCPUs, summing to 3.7 min.", "r²SCAN single point with band energies, 3 runs (20 atoms, 24 k-points, bands at 40 k-points): 11 to 12 s each on 16 vCPUs (AMD EPYC), summing to 35 s.", "Together these used 69 vCPU-minutes."]}}